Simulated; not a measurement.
{"guest": "Cl", "face": "TaSi₂(10-12)", "about": "Cl on the face and between the atoms under it. That bears on whether it gathers at the face of a growing film of TaSi2, or is buried in it. The face was cut from the crystal with a = 4.80, c = 6.59 Å, with Si outermost.", "coverage": "1 Cl atom in the cell, or 1.0 on each nm²", "method": "Plane-wave PAW DFT in VASP 6.6.1, with its usual datasets at 450 eV. rev-vdW-DF2 made the structures, from the proposals of the learned potential PET-MAD. RPBE, BEEF-vdW and r²SCAN+rVV10 are single points on those, with all lengths scaled to each one's own lattice. The face is an ideal one, in a small cell with no other defect, and energies are electronic unless they say otherwise. The slab is Ta24Si52, 10.2 Å thick with its lowest 24 atoms held, in a cell of 1.02 nm² by 23.9 Å. Its k-mesh is 2×2 shifted for structures and 4×3 shifted for energies, which are extrapolated from a Gaussian smearing of 0.2 eV, and have a dipole correction. The slab's runs have no spin, and each state was tested for a magnet from one start in rev-vdW-DF2. As the clean slab relaxed, an atom moved by 0.37 Å from the ideal cut. Against rev-vdW-DF2's, lengths are +0.6% in RPBE, +0.0% in BEEF-vdW, -0.5% in r²SCAN+rVV10. A depth is measured from the surface that a ball of radius 4 Å traces as it rolls over the film's nuclei. An atom is on the face where that is negative, shallow down to 2.15 Å, and deep from there to 4.3 Å.", "search": "PET-MAD relaxed 224 starts of the atom, on the face and under it, and found 29 minima that leave the other atoms on their sites. DFT relaxed the lowest few of each zone, and also started in up to three shallow holes where PET-MAD has no minimum. A zone's state is the lowest that ended there. Any structure in which whole planes of the film had slid was set aside, even if lower, since these values are for the unfaulted film. PET-MAD then tried 96 bands between near minima, and 48 pushes of the atom. A top is the highest saddle that DFT converged on the lowest route that was found between two states, and was followed down on both sides. A route may begin at any site on the face whose depth is less than −0.8 Å, since moves along the face are taken to be easier. A lower state or route may exist, and a hop this near the face needn't have the bulk's barrier. Last, as a test, each buried state with a film atom over 0.6 Å off its clean site was shaken at random, by about 0.08 Å an atom, and relaxed again. One such shake can miss an unstable state.", "known_errors": ["Our check against measurements, mostly quoted ones, had only lone atoms in pure metals, with no halogen and only two on a lattice site. It added the interstitials' zero-point energies. For the deepest H's energy against the enthalpy of solution in the bulk, in 14 cases (H), rev-vdW-DF2 was off by a mean 0.11 eV (24% of their mean size), and by 21% in the changes between them, which met our mark. The first figure is 42% in RPBE, 52% in BEEF-vdW and 23% in r²SCAN+rVV10. For the face's state against the deepest, beside the enthalpy of segregation, in 15 cases (C, S, Si and H), rev-vdW-DF2 was off by a mean 0.29 eV (23% of their mean size), and by 56% in the changes between them, which missed our mark. The first figure is 25% in RPBE, 25% in BEEF-vdW and 30% in r²SCAN+rVV10. Those on a lattice site were off by 0.70 eV (50%) and 0.75 eV (79%), against measurements that we had marked beforehand as weak.", "For the barriers against measured ones, most of which are of diffusion in the bulk and were set beside the inner hop's, in 15 cases (C, H, N and O), rev-vdW-DF2 was off by a mean 0.24 eV (18% of their mean size), and by 34% in the changes between them, which missed our mark. The first figure is 17% in RPBE, 19% in BEEF-vdW and 19% in r²SCAN+rVV10.", "In random samples, the differences between a case's states and tops moved by a mean 0.01 eV (1% of their mean size) and at most 0.10 eV, in 174 cases, with two more k-points each way in rev-vdW-DF2. Lone atoms' formation energies then moved by a mean 0.01 eV (1% of their mean size) and at most 0.14 eV, in 171 cases. The Bader charges' grid wasn't tested.", "Our DFT code, a second code with its own datasets, differed on the energies between states and tops by a mean 0.02 eV (1% of their mean size) and at most 0.14 eV, in 122 cases, and in r²SCAN+rVV10 by a mean 0.02 eV (1% of their mean size) and at most 0.15 eV, in 122 cases. It didn't repeat the formation energies.", "On lattice sites, a larger slab moved those differences in rev-vdW-DF2 by a mean 0.11 eV (13% of their mean size) and at most 0.53 eV, in 18 cases, and the formation energies by a mean 0.09 eV (5% of their mean size) and at most 0.59 eV, in 20 cases.", "Between the atoms, a larger slab moved those differences in rev-vdW-DF2 by a mean 0.08 eV (4% of their mean size) and at most 0.37 eV, in 9 cases, and the formation energies by a mean 0.05 eV (4% of their mean size) and at most 0.20 eV, in 9 cases.", "With three times the starts, on the same potential, 1 of 119 states and 1 of 15 tops were new or over 0.05 eV lower."], "states": {"on the face": {"formation_energy_eV": {"from": "HCl less ½ H2, in the gas", "rev-vdW-DF2": -1.37, "RPBE": -0.79, "BEEF-vdW": -1.14, "r²SCAN+rVV10": -1.32, "range": "0.58 eV, 50% of their mean size", "signs": "agree"}, "in_rev-vdW-DF2": {"depth_Å": -2.04, "height_over_the_clean_face's_outermost_atoms_Å": 0.52, "nearest_neighbours_Å": {"Ta": [2.5, 2.61], "Si": [2.73]}, "bader_charge_e": -0.62, "largest_move_of_a_film_atom_Å": 1.4, "strain_energy_of_the_film_without_its_guests_on_the_structures_mesh_eV": 0.9, "wavenumbers_cm-1": "125 189 242", "it_and_its_neighbours_Å": "Cl 0.00 0.00 0.52; Ta -1.01 1.50 -1.21; Ta 0.24 -1.58 -1.54; Si 2.64 -0.35 -0.08"}}, "shallow": {"formation_energy_eV": {"from": "HCl less ½ H2, in the gas", "rev-vdW-DF2": 5.28, "RPBE": 5.9, "BEEF-vdW": 5.85, "r²SCAN+rVV10": 5.73, "range": "0.62 eV, 11% of their mean size", "signs": "agree"}, "energy_over_that_on_the_face_eV": {"rev-vdW-DF2": 6.66, "RPBE": 6.69, "BEEF-vdW": 6.98, "r²SCAN+rVV10": 7.05, "range": "0.39 eV, 6% of their mean size", "signs": "agree"}, "in_rev-vdW-DF2": {"depth_Å": 1.87, "height_over_the_clean_face's_outermost_atoms_Å": -2.85, "nearest_neighbours_Å": {"Ta": [2.3, 2.31], "Si": [2.59, 2.6]}, "bader_charge_e": -0.76, "largest_move_of_a_film_atom_Å": 1.47, "strain_energy_of_the_film_without_its_guests_on_the_structures_mesh_eV": 4.67, "wavenumbers_cm-1": "147 315 423", "it_and_its_neighbours_Å": "Cl 0.00 0.00 -2.85; Ta -1.45 1.02 -4.32; Ta -0.05 0.65 -0.63; Si -1.19 -1.70 -1.29; Si 2.34 -1.07 -3.19"}}, "deep": {"formation_energy_eV": {"from": "HCl less ½ H2, in the gas", "rev-vdW-DF2": 6.7, "RPBE": 7.4, "BEEF-vdW": 7.27, "r²SCAN+rVV10": 7.28, "range": "0.70 eV, 10% of their mean size", "signs": "agree"}, "energy_over_that_on_the_face_eV": {"rev-vdW-DF2": 8.07, "RPBE": 8.19, "BEEF-vdW": 8.41, "r²SCAN+rVV10": 8.61, "range": "0.54 eV, 6% of their mean size", "signs": "agree"}, "in_rev-vdW-DF2": {"depth_Å": 3.55, "height_over_the_clean_face's_outermost_atoms_Å": -4.22, "nearest_neighbours_Å": {"Si": [2.18, 2.22], "Ta": [2.27, 2.37]}, "bader_charge_e": -1.06, "largest_move_of_a_film_atom_Å": 0.81, "strain_energy_of_the_film_without_its_guests_on_the_structures_mesh_eV": 4.29, "wavenumbers_cm-1": "240 299 466", "it_and_its_neighbours_Å": "Cl 0.00 0.00 -4.22; Si -0.66 1.61 -5.54; Si 2.16 0.51 -4.01; Ta -1.07 -1.20 -2.62; Ta 0.49 -0.72 -6.42"}}}, "barriers": {"rates": "By transition-state theory for one atom, at kT/h over the highest in free energy of the top and the two states, with no tunnelling or count of equivalent paths. Only that atom vibrates, harmonically and as in rev-vdW-DF2, with modes under 50 cm⁻¹ raised to that. At a top it has the two modes across its own motion.", "°C": [200, 300, 400], "from the face to the shallow state": {"route": "PET-MAD's route has 4 saddles, of which DFT tried the highest 2. DFT tried the tops of 2 routes.", "inward": {"barrier_eV": {"rev-vdW-DF2": 6.8, "RPBE": 6.85, "BEEF-vdW": 7.07, "r²SCAN+rVV10": 7.3, "range": "0.50 eV, 7% of their mean size"}, "rev-vdW-DF2_zero_point_change_to_the_top_eV": 0.0, "rev-vdW-DF2_prefactor_at_300_°C_per_s": "2.6e+12", "log10_rate_constant_per_s": {"rev-vdW-DF2": [-60.0, -47.3, -38.5], "RPBE": [-60.5, -47.8, -38.9], "BEEF-vdW": [-63.0, -49.8, -40.6], "r²SCAN+rVV10": [-65.4, -51.8, -42.2], "range": [5.4, 4.5, 3.7]}}, "outward": {"no_single_barrier_or_rate": "In rev-vdW-DF2 on the structures' mesh, the route passes a minimum 1.92 eV under this state, at a depth of 2.0 Å, from which it has to climb 2.11 eV. That minimum would hold the atom, and the top's height wouldn't give the time that this way takes.", "top_over_this_state_eV": {"rev-vdW-DF2": 0.14, "RPBE": 0.16, "BEEF-vdW": 0.09, "r²SCAN+rVV10": 0.25, "range": "0.16 eV, 100% of their mean size"}}, "top_in_rev-vdW-DF2": {"depth_Å": 0.24, "height_over_the_clean_face's_outermost_atoms_Å": -1.54, "nearest_neighbours_Å": {"Ta": [2.33, 2.34], "Si": [2.46]}, "bader_charge_e": -0.76, "largest_move_of_a_film_atom_Å": 2.56, "strain_energy_of_the_film_without_its_guests_on_the_structures_mesh_eV": 6.03, "wavenumbers_cm-1": "152 431", "it_and_its_neighbours_Å": "Cl 0.00 0.00 -1.54; Ta 0.84 -2.17 -1.47; Ta -1.07 1.93 -0.76; Si -2.08 -0.80 -2.56"}, "minima_on_its_two_sides_in_rev-vdW-DF2": {"outer": {"is": "with one of the film's atoms moved by over 1.5 Å", "depth_Å": -2.29, "eV_against_the_top_on_the_structures_mesh": -4.26}, "inner": {"is": "with one of the film's atoms moved by over 1.5 Å", "depth_Å": 2.03, "eV_against_the_top_on_the_structures_mesh": -2.11}}}, "from the shallow state to the deep state": {"route": "PET-MAD's route has 4 saddles, of which DFT tried the highest 3.", "inward": {"no_single_barrier_or_rate": "In rev-vdW-DF2 on the structures' mesh, the route passes a minimum 2.41 eV under this state, at a depth of 2.2 Å, from which it has to climb 3.91 eV. That minimum would hold the atom, and the top's height wouldn't give the time that this way takes.", "top_over_this_state_eV": {"rev-vdW-DF2": 1.42, "RPBE": 1.51, "BEEF-vdW": 1.43, "r²SCAN+rVV10": 1.57, "range": "0.15 eV, 10% of their mean size"}}, "outward": {"no_single_barrier_or_rate": "In rev-vdW-DF2 on the structures' mesh, the route passes a minimum 3.90 eV under this state, at a depth of 2.2 Å, from which it has to climb 2.64 eV. That minimum would hold the atom, and the top's height wouldn't give the time that this way takes.", "top_over_this_state_eV": {"rev-vdW-DF2": 0.01, "RPBE": 0.01, "BEEF-vdW": 0.0, "r²SCAN+rVV10": 0.01, "range": "0.01 eV, of values near zero"}}, "top_in_rev-vdW-DF2": {"depth_Å": 3.39, "height_over_the_clean_face's_outermost_atoms_Å": -4.14, "nearest_neighbours_Å": {"Si": [2.17, 2.28], "Ta": [2.27, 2.44]}, "bader_charge_e": -1.02, "largest_move_of_a_film_atom_Å": 0.81, "strain_energy_of_the_film_without_its_guests_on_the_structures_mesh_eV": 4.44, "wavenumbers_cm-1": "250 448", "it_and_its_neighbours_Å": "Cl 0.00 0.00 -4.14; Si -0.50 1.49 -5.65; Ta -0.93 -1.48 -2.69; Si 2.26 0.23 -4.10; Ta 0.66 -0.87 -6.33"}, "minima_on_its_two_sides_in_rev-vdW-DF2": {"outer": {"is": "with one of the film's atoms moved by over 1.5 Å", "depth_Å": 2.22, "eV_against_the_top_on_the_structures_mesh": -3.91}, "inner": {"is": "deep", "depth_Å": 3.46, "eV_against_the_top_on_the_structures_mesh": -0.01}}}}, "doubts": ["Some of these results are doubtful; see the notes after them."], "notes_on_the_results": {"doubts": ["The state on the face has one of the film's atoms 1.4 Å off its site, so its energy includes that rearrangement.", "The shallow state has one of the film's atoms 1.5 Å off its site, so its energy includes that rearrangement.", "The shallow state isn't the lowest that was found. A structure with one of the film's atoms moved by over 1.5 Å lies 2.41 eV lower, in rev-vdW-DF2 on the structures' mesh, and such structures weren't sought for themselves.", "The deep state isn't the lowest that was found. A structure with one of the film's atoms moved by over 1.5 Å lies 3.90 eV lower, in rev-vdW-DF2 on the structures' mesh, and such structures weren't sought for themselves.", "The top before the deep state is mainly a motion of other atoms than the one that goes in, so its prefactors are rough."]}, "run_times": ["rev-vdW-DF2 single points on a crystal at several volumes in VASP (9 atoms): 716 s on 16 vCPUs (AMD EPYC).", "RPBE single points on a crystal at several volumes in VASP (9 atoms): 119 s on 16 vCPUs (AMD EPYC).", "BEEF-vdW single points on a crystal at several volumes in VASP (9 atoms): 758 s on 16 vCPUs (AMD EPYC).", "r²SCAN+rVV10 single points on a crystal at several volumes in VASP (9 atoms): 454 s on 16 vCPUs (AMD EPYC).", "a search with the learned potential PET-MAD, 6 runs (76 to 77 atoms): 21 to 8,096 s each on 16 vCPUs (AMD EPYC, Intel Xeon).", "rev-vdW-DF2 relaxation of a slab in VASP, with the learned potential PET-MAD choosing the steps, 19 runs (76 to 77 atoms): 248 to 2,733 s each on 16 vCPUs (AMD EPYC, Intel Xeon).", "rev-vdW-DF2 single point on a slab in VASP, with Bader's charges by critic2, 7 runs (76 to 77 atoms): 430 to 688 s each on 16 vCPUs (AMD EPYC, Intel Xeon).", "RPBE, BEEF-vdW and r²SCAN+rVV10 single points on a slab in VASP, 6 runs (76 to 77 atoms): 2,157 to 2,872 s each on 16 vCPUs (AMD EPYC, Intel Xeon).", "rev-vdW-DF2 test for spin in VASP (76 atoms): 762 s on 16 vCPUs (Intel Xeon).", "rev-vdW-DF2 test for spin, force constants of a guest, and single point without it in VASP, 5 runs (77 atoms): 1,421 to 2,538 s each on 16 vCPUs (AMD EPYC).", "rev-vdW-DF2 search for a saddle in VASP, with the learned potential PET-MAD choosing the steps, 6 runs (77 atoms): 714 to 2,455 s each on 16 vCPUs (AMD EPYC, Intel Xeon).", "rev-vdW-DF2 relaxations from a saddle's two sides in VASP, with the learned potential PET-MAD choosing the steps, 2 runs (77 atoms): 1,717 to 2,297 s each on 16 vCPUs (AMD EPYC, Intel Xeon).", "rev-vdW-DF2 band between two minima in VASP, with the learned potential PET-MAD choosing the steps, 2 runs (77 atoms): 1,657 to 2,546 s each on 32 vCPUs (AMD EPYC).", "rev-vdW-DF2 relaxation of a molecule, and its single points in four functionals, in VASP, 2 runs (2 atoms): 132 to 182 s each on 16 vCPUs (AMD EPYC)."]}